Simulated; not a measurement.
{"what": "Modifying a surface, as before an etch: added H, on bare Si₀.₅Ge₀.₅(100), with buckled dimers (p(2×2))", "coverage": "10 H atoms in the cell, which is 8.2 per nm², or 5/4 for each (1×1) cell of the unreconstructed face", "series": "The coverage changes, through 2, 4, 6, 8, 10, 12 and 16 in the cell.", "method": "Plane-wave PAW DFT in our DFT code, with a smooth cutoff centred on 570 eV, a Γ-centred 3×3 mesh, a dipole correction, and Gaussian smearing of 0.02 eV, extrapolated to zero. Slabs and gases were relaxed in r²SCAN+rVV10. RPBE, rev-vdW-DF2 and HSE06 are single points on the r²SCAN+rVV10 structures and lattice, and of those only rev-vdW-DF2 has dispersion. The cell keeps the untreated lattice, so a modified layer can be strained. Energies have no zero-point, thermal or spin–orbit terms, and none is a barrier. Each slab's energy had a search for lower electronic states, spin-polarised ones included (a lighter one in HSE06). Each gas is the lowest of a few shapes, in each functional's own lowest spin, which needn't be the measured ground state.", "starting_surface": "Ge₂₈H₁₆Si₂₈, over 122.5 Å². The slab was cut from the bulk crystal, with 7 atomic layers and an H-capped back. The lowest 2 layers and their H are held. The alloy is one random arrangement, with each layer half Ge and every dimer Si–Ge, whereas Ge gathers at a real face.", "search": "Basin hopping with short anneals, on the learned potentials PET-MAD-XS and PET-MAD-S (1.6), which have no spin, tried 7,315 structures, with the added atoms on the surface, in its bonds and beneath it. From the lowest, 200 more were tried on another learned potential. The lowest structures with other added elements were also tried here, first on a learned potential. The surface's own atoms could move, but none was added or lost. A structure didn't count if a molecule had come off (but for a hydride that hydrogen bonds hold), if two like added atoms had bonded, if one lay among the held atoms, or if it stood over 6 Å above the starting top. In a rebuilt layer Si and Ge could change places, so its mean, and its step from a plain overlayer, can include that gain. DFT calculated 17 of them and relaxed 6, with PET-MAD-S choosing the optimiser's steps. The lowest in this cell needn't be the real surface's form, nor one that it can reach.", "known_errors": "This kind's check against measurements passed for structures, and missed for energies and levels. In r²SCAN+rVV10, 25 bond lengths of adatoms on metals, Si and Ge were off by a mean 1.3% (0.03 Å), and the commonest site was right in all 30 layers, though for I on Ni(100) the lowest structure was a rebuilt one, and not the measured overlayer. It overbound H, O, Cl and I on metals by a mean 12% of the bond to the free atom (0.41 eV in 14 cases, against a mark of 8%), and by 28% in the four with a halogen. On those 14, rev-vdW-DF2 erred by 12% and RPBE by 5%. They take the lowest calculated coverage, which can be below the measured one. In r²SCAN+rVV10, eight changes of a work function, ionisation energy or electron affinity were off by a mean 38% (0.51 eV, against a mark of 25%), and 11 of 12 measured signs were right. The largest error was 87% (2.6 eV), for O on diamond, where the search found a rebuilt layer that the real surface needn't have. No binding energy was checked on a semiconductor. Against nine measured enthalpies of reactions among main-group gases, the bare electronic energies were off by a mean 2% (0.16 eV) in r²SCAN+rVV10, 8% in RPBE, 5% in rev-vdW-DF2 and 2% in HSE06. Against four of tungsten's fluorides, which also lack spin–orbit coupling, r²SCAN+rVV10 overbound by a mean 7% (0.9 eV). Removal energies haven't been checked against measurements, and aren't etch rates. They can jump by several eV between coverages, with how well the hole heals. Of about 1,600 whose remaining atoms another calculation also reached, a fifth were over 10% lower with the rest in its lowest known form. RPBE's removal energies can be far below the others'. In one test each on Si, TiN and HfO₂, relaxing the slabs in RPBE at its own volume raised them by 1, 5 and 19% (up to 0.65 eV), which closed under a fifth of that difference. A second search, twice as hard and from another seed, ended over 0.05 eV a cell above or below the first in 3 of 78 plain overlayers, and in 33 of 76 rebuilt layers. Those 33 differed by a median 3% of the mean reaction energy (0.04 eV), and four by over 10%. On the same structures and one k-point, VASP differed from our DFT code by a mean 0.7% in both 173 reaction energies (0.01 eV) and 100 removal energies (0.03 eV). Lower structures can still have been missed. A rebuilt layer's shift of levels depends on the structure that its search ended in, which all the methods share. In 76 such layers a second search moved it by a mean 22% (0.24 eV) in r²SCAN+rVV10, and by up to 2 eV, with a change of sign. It moved 78 plain overlayers' shifts by a mean 4%, and seven of those by 0.05 to 0.5 eV.", "lowest_structure_in_r²SCAN+rVV10": "Back bonds broken in the cell: 1. Added atoms that lie beneath a neighbour: 0. Atoms other than H, N, O, S and halogens that lie over 1.2 Å from the starting places that they best match: 1 Si (up to 1.2 Å).", "reaction_energies_eV (negative is downhill)": [{"reaction": "1/2 H₂(g) → H(surface)", "mean_from_the_starting_surface": {"r²SCAN+rVV10": -0.7, "RPBE": -0.46, "rev-vdW-DF2": -0.54, "HSE06": -0.68}, "methods_on_its_sign": "they agree", "mean_from_8_to_10_in_the_cell": {"r²SCAN+rVV10": -0.06, "RPBE": 0.08, "rev-vdW-DF2": -0.03, "HSE06": -0.02}}, {"reaction": "H(g) → H(surface)", "mean_from_the_starting_surface": {"r²SCAN+rVV10": -3.03, "RPBE": -2.75, "rev-vdW-DF2": -2.97, "HSE06": -2.95}, "methods_on_its_sign": "they agree"}], "taking_off_an_atom": {"about": "The energy to take one atom of the surface into the gas, alone or with ligands from within 5 Å. PET-MAD-S ranked up to 12 unlike atoms that have enough within that reach, mostly with only their own and the nearest others, and DFT relaxed what the easiest of those left behind. That had no further search, so each value is an upper bound on its reaction's energy in this cell. A lone atom was taken from a modified site. Bonds and moves are net changes, since a like atom can drop into the hole. Only these products were tried.", "from_this_surface": [{"leaves_as": "SiH₂(g)", "its_unpaired_electrons_in_r²SCAN+rVV10": 0, "energy_eV": {"r²SCAN+rVV10": 4.91, "RPBE": 3.81, "rev-vdW-DF2": 4.33, "HSE06": 4.66}, "methods_on_the_sign": "they agree", "bonds_cut": {"Si–Si": 2}, "its_ligands": "It had 2 of its 2 ligands already.", "atoms_tried": 10, "largest_move_of_the_rest_Å": 0.46}, {"leaves_as": "GeH₂(g)", "its_unpaired_electrons_in_r²SCAN+rVV10": 0, "energy_eV": {"r²SCAN+rVV10": 4.0, "RPBE": 2.74, "rev-vdW-DF2": 3.36, "HSE06": 3.72}, "methods_on_the_sign": "they agree", "bonds_cut": {"Ge–Ge": 2, "Ge–Si": 1, "Si–H": 1}, "net_bonds_gained_by_the_rest": {"Si–H": 1, "Ge–Si": 1, "Ge–H": -1}, "its_ligands": "It had 1 of its 2 ligands, and took 1 from other atoms.", "atoms_tried": 10, "largest_move_of_the_rest_Å": 1.17}, {"leaves_as": "SiH₄(g)", "its_unpaired_electrons_in_r²SCAN+rVV10": 0, "energy_eV": {"r²SCAN+rVV10": 4.0, "RPBE": 2.76, "rev-vdW-DF2": 3.3, "HSE06": 3.88}, "methods_on_the_sign": "they agree", "bonds_cut": {"Si–Si": 2, "Ge–H": 2}, "its_ligands": "It had 2 of its 4 ligands, and took 2 from other atoms.", "atoms_tried": 10, "largest_move_of_the_rest_Å": 0.59}, {"leaves_as": "GeH₄(g)", "its_unpaired_electrons_in_r²SCAN+rVV10": 0, "energy_eV": {"r²SCAN+rVV10": 4.41, "RPBE": 3.35, "rev-vdW-DF2": 3.97, "HSE06": 4.25}, "methods_on_the_sign": "they agree", "bonds_cut": {"Ge–Ge": 2, "Ge–Si": 1, "Si–H": 2, "Ge–H": 1}, "net_bonds_gained_by_the_rest": {"Ge–Si": 1}, "its_ligands": "It had 1 of its 4 ligands, and took 3 from other atoms.", "atoms_tried": 10, "largest_move_of_the_rest_Å": 1.2, "doubts": ["Some of these results are doubtful; see the notes after them."], "notes_on_the_results": {"doubts": ["In RPBE the program warned of: uncompensated moments.", "In rev-vdW-DF2 the program warned of: uncompensated moments.", "In HSE06 the program warned of: unconfirmed state."]}}], "from_the_starting_surface": [{"leaves_as": "Si(g)", "its_unpaired_electrons_in_r²SCAN+rVV10": 2, "energy_eV": {"r²SCAN+rVV10": 5.72, "RPBE": 4.77, "rev-vdW-DF2": 5.21, "HSE06": 5.53}, "methods_on_the_sign": "they agree", "bonds_cut": {"Ge–Si": 3}, "atoms_tried": 8, "largest_move_of_the_rest_Å": 0.72}, {"leaves_as": "Ge(g)", "its_unpaired_electrons_in_r²SCAN+rVV10": 2, "energy_eV": {"r²SCAN+rVV10": 5.24, "RPBE": 4.19, "rev-vdW-DF2": 4.74, "HSE06": 4.98}, "methods_on_the_sign": "they agree", "bonds_cut": {"Ge–Ge": 3, "Ge–Si": 1}, "net_bonds_gained_by_the_rest": {"Ge–Si": 1}, "atoms_tried": 8, "largest_move_of_the_rest_Å": 2.6}]}, "the_modified_layer": {"about": "All in r²SCAN+rVV10, as means over each group. For the surface's own atoms, two numbers are the values before and after the modification. Bonds are judged by distance. A back bond joins two of the starting surface's atoms, other than H and terminal groups, and counts as broken once it's 25% longer or another atom has gone into it. ICOHP (more negative for a stronger covalent bond, and not a bond energy) and the bond order ICOBI come from our DFT code's own, still provisional projection, and compare only between bonds of the same elements. Bader's charges are left out where their basins are in doubt. Löwdin's depend on the projection, and show only trends.", "added_atoms": [{"atoms": "5 H, bonded to 1 Ge", "height_over_those_Å": 1.22, "Bader_charge_e": -0.31, "Löwdin_charge_e": -0.02, "H–Ge": {"length_Å": 1.536, "ICOHP_eV": -6.05, "ICOBI": 0.94}}, {"atoms": "5 H, bonded to 1 Si", "height_over_those_Å": 1.18, "Bader_charge_e": -0.67, "Löwdin_charge_e": -0.05, "H–Si": {"length_Å": 1.492, "ICOHP_eV": -6.09, "ICOBI": 0.94}}], "lowest_and_highest_added_atom_over_the_starting_top_Å": [0.23, 1.05], "mean_distance_to_the_nearest_like_added_atom_Å": {"H": 2.88}, "the_surface's_atoms": [{"atoms": "3 Ge, bonded to 1 H of the added atoms", "rise_Å": -0.38, "Bader_charge_e": [0.03, 0.15], "change_of_Löwdin_charge_e": 0.18, "back_bonds_an_atom": {"before": 3.0, "kept": 3.0}, "kept_back_bonds": {"to": "Ge, Si", "length_Å": [2.489, 2.434], "ICOHP_eV": [-4.74, -5.16], "ICOBI": [0.896, 0.912]}}, {"atoms": "1 Ge, bonded to 2 H of the added atoms", "rise_Å": -0.26, "Bader_charge_e": [0.02, 0.52], "change_of_Löwdin_charge_e": 0.28, "back_bonds_an_atom": {"before": 3.0, "kept": 2.0, "broken": 1.0}, "kept_back_bonds": {"to": "Ge, Si", "length_Å": [2.502, 2.408], "ICOHP_eV": [-4.6, -5.34], "ICOBI": [0.849, 0.929]}}, {"atoms": "3 Si, bonded to 1 H of the added atoms", "rise_Å": 0.47, "Bader_charge_e": [0.08, 0.89], "change_of_Löwdin_charge_e": -0.06, "back_bonds_an_atom": {"before": 3.0, "kept": 3.0}, "kept_back_bonds": {"to": "Ge, Si", "length_Å": [2.387, 2.404], "ICOHP_eV": [-5.56, -5.31], "ICOBI": [0.983, 0.921]}}, {"atoms": "1 Si, bonded to 2 H of the added atoms", "rise_Å": 0.56, "Bader_charge_e": [-0.15, 1.38], "change_of_Löwdin_charge_e": 0.02, "back_bonds_an_atom": {"before": 3.0, "kept": 2.0, "broken": 1.0}, "kept_back_bonds": {"to": "Si", "length_Å": [2.327, 2.352], "ICOHP_eV": [-5.86, -5.53], "ICOBI": [0.984, 0.948]}}], "broken_back_bonds_in_the_cell": 1}, "levels_eV": {"about": "The edges are the highest filled and lowest empty levels on the mesh, from the vacuum over the top face. The whole slab's are often states of its untreated back, so the upper half's take only levels with a third or more of their weight above about the starting slab's middle, and can jump by 1 eV or more as a level crosses that share. They are a thin slab's, which may be surface states, and aren't the bulk's ionisation energy or electron affinity.", "edges": {"r²SCAN+rVV10": {"before": {"whole_slab": [-5.28, -4.82], "upper_half": [-5.28, -4.82]}, "after": {"whole_slab": [-5.07, -3.55], "upper_half": [-5.07, -3.55]}}, "HSE06": {"before": {"whole_slab": [-5.42, -4.61], "upper_half": [-5.42, -4.61]}, "after": {"whole_slab": [-5.27, -3.37], "upper_half": [-5.27, -3.37]}}}, "rise_of_the_vacuum_level_over_the_held_atoms'_potential": {"r²SCAN+rVV10": -0.31, "RPBE": -0.19, "rev-vdW-DF2": -0.19, "HSE06": -0.26}}, "other_structures": {"others_that_r²SCAN+rVV10_relaxed_to_within_0.01_to_0.2_eV_a_cell": 2}, "structure": {"about": "Relaxed in r²SCAN+rVV10, in Cartesian Å, and without its 48 deepest atoms.", "cell": [[11.067, 0.0, 0.0], [0.0, 11.067, 0.0], [0.0, 0.0, 29.0]], "added": ["H 8.18 2.99 12.59", "H 2.84 2.53 12.58", "H 8.37 8.14 12.55", "H 10.85 5.65 12.53", "H 5.35 0.06 12.50", "H 5.73 5.47 12.50", "H 2.23 8.94 12.42", "H 0.64 10.53 12.31", "H 3.92 7.24 11.82", "H 10.03 1.09 11.76"], "others": ["Ge 2.90 8.24 11.24", "Si 10.99 0.11 11.18", "Ge 7.78 3.32 11.14", "Ge 3.25 2.18 11.14", "Si 10.53 6.05 11.13", "Ge 8.80 7.79 11.12", "Si 4.99 0.46 11.11", "Si 6.07 5.08 11.10", "Ge 4.22 4.08 9.94", "Ge 1.32 6.95 9.93", "Ge 6.82 1.44 9.92", "Si 9.74 9.64 9.91", "Ge 9.64 4.24 9.84", "Si 4.13 9.74 9.84", "Si 6.99 6.84 9.83", "Si 1.42 1.33 9.82", "Si 5.57 8.32 8.60", "Ge 8.31 11.05 8.60", "Ge 2.72 5.46 8.58", "Si 0.04 2.79 8.54", "Ge 0.03 8.37 8.43", "Si 2.72 11.01 8.42", "Ge 5.53 2.78 8.36", "Si 8.29 5.55 8.35"]}, "run_times": ["r²SCAN+rVV10 relaxation of the starting surface in our DFT code, with other functionals' single points (72 atoms): 2,432 s on 16 vCPUs (Intel Xeon).", "r²SCAN+rVV10 relaxations of a gas in our DFT code, with other functionals' single points, 8 runs (1 to 5 atoms): 29 to 498 s each on 8 vCPUs (AMD EPYC, Intel Xeon).", "r²SCAN+rVV10 relaxations with the treatment undone, in our DFT code (72 atoms): 304 s on 16 vCPUs (AMD EPYC).", "r²SCAN+rVV10 relaxations of the surfaces that products leave behind, in our DFT code, with other functionals' single points, 3 runs (71 to 79 atoms): 2,390 to 16,073 s each on 16 vCPUs (AMD EPYC, Intel Xeon).", "HSE06 single points in our DFT code, from r²SCAN+rVV10's states (71 atoms): 4,249 s on 32 vCPUs (AMD EPYC 9755).", "basin hopping on the learned potentials PET-MAD-XS and PET-MAD-S (1.6), 2 runs (82 atoms): 1,040 to 1,674 s each on 16 vCPUs (AMD EPYC, Intel Xeon).", "random changes to structures, with no calculation: 6 s on 4 vCPUs (AMD EPYC).", "relaxations with a learned potential, and not DFT, 2 runs (82 atoms): 1 to 10 s each on one shared H100.", "r²SCAN+rVV10 relaxations of a coverage's candidates in our DFT code, with other functionals' single points (82 atoms): 4,522 s on 16 vCPUs (Intel Xeon).", "HSE06 single points in our DFT code, from r²SCAN+rVV10's states, 2 runs (77 to 79 atoms): 40 to 143 s each on one H100."]}